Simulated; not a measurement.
{"series": "The Bi–Sr system: Hall coefficients", "what_changes": "the structure, and the share of Sr where the formulas differ", "about": "These values are gathered from the members' own records, and the series may have further members that aren't given here. A pair of members is compared in the methods that have both. The methods disagree on it if two put it in opposite orders, each by more than any stated margin, and it's otherwise too close to tell if one is within that margin. Signs are counted likewise. A percentage is null where the mean size is within the margin. Agreement between methods doesn't show that they're right.", "quantities": [{"quantity": "the mean weak-field Hall coefficient at 295 K, for equal mean free paths, in 1e-10 m³/C", "methods_and_checks": ["Plane-wave PAW DFT, on perfect crystals at zero pressure, some of which may really be disordered, or stable only at another pressure or temperature. The main method is r²SCAN. Every method takes the main one's 0 K lattice. The transport is semiclassical, and the scattering isn't calculated: all states are assumed to have equal paths. The mean is a third of the Hall tensor's trace, and is negative for electrons. Our Hall coefficients missed their lab check, which was fixed beforehand for equal paths. In 15 nonmagnetic compounds at room temperature, two of them silicides and none an aluminide, the main method's differed from the measured ones by a median 59%, with one sign wrong, and 5 of 14 elements' signs were wrong too. For equal times the compounds' differed by 57%, with no sign wrong. With the phonons' own scattering they differed by 39%, with no sign wrong, in the 14 that gave a value. Most of the measurements are of films or were read off figures, and three doubtful ones were left out. Other studies of three of our worst misses, which we looked for only afterwards, differ from those used by up to tenfold and lie nearer to ours, so these figures may overstate our errors up to twofold."], "members": [{"member": "SrBi3 (Pm-3m)", "note": "Dispersion may matter to its structure, and was left out, so any weakly bound layers or chains may lie too far apart. In r²SCAN its bands' parts of the mean Hall coefficient for equal paths nearly cancel, so unequal scattering could change even its sign.", "r²SCAN": 1.24, "PBEsol": 1.46, "LAK": 1.27, "HSE06": 1.33, "r²SCAN with spin–orbit coupling": 2.97}, {"member": "Sr2Bi3 (Pnna)", "note": "Dispersion may matter to its structure, and was left out, so any weakly bound layers or chains may lie too far apart. In r²SCAN its ρλ differs 4.9-fold between directions, so a polycrystal's Hall coefficient can lie far from this mean.", "r²SCAN": -6.64, "PBEsol": -7.6, "LAK": -6.71, "HSE06": -6.72, "r²SCAN with spin–orbit coupling": -11.1}, {"member": "Sr4Bi3 (I-43d)", "note": "Dispersion may matter to its structure, and was left out, so any weakly bound layers or chains may lie too far apart. In HSE06 the program warned of a possible lower state, with a gap or unpaired spins, though true metals can get that warning too. None was searched for. In r²SCAN with spin–orbit coupling the Hall tensor's terms change sharply with energy, which our row of energies may not resolve, so at 295 K it may be 10% off or more.", "r²SCAN": 16.3, "PBEsol": 16.6, "LAK": 16.2, "HSE06": 16.4, "r²SCAN with spin–orbit coupling": 12.4}], "agreement": {"margin": 0.05, "all methods": {"on_each_member's_sign": {"agree": 3, "disagree": 0}, "on_each_pair's_order": {"agree": 3, "disagree": 0}}, "PBEsol against r²SCAN": {"on_each_member's_sign": {"agree": 3, "disagree": 0}, "on_each_pair's_order": {"agree": 3, "disagree": 0}, "mean_difference": -0.147, "mean_absolute_difference_as_percent_of_the_mean_size": 6.1, "mean_absolute_difference_in_changes_between_members_as_percent_of_their_mean_size": 5.5}, "LAK against r²SCAN": {"on_each_member's_sign": {"agree": 3, "disagree": 0}, "on_each_pair's_order": {"agree": 3, "disagree": 0}, "mean_difference": -0.0467, "mean_absolute_difference_as_percent_of_the_mean_size": 0.8, "mean_absolute_difference_in_changes_between_members_as_percent_of_their_mean_size": 0.6}, "HSE06 against r²SCAN": {"on_each_member's_sign": {"agree": 3, "disagree": 0}, "on_each_pair's_order": {"agree": 3, "disagree": 0}, "mean_difference": 0.0367, "mean_absolute_difference_as_percent_of_the_mean_size": 1.1, "mean_absolute_difference_in_changes_between_members_as_percent_of_their_mean_size": 0.8}, "r²SCAN with spin–orbit coupling against r²SCAN": {"on_each_member's_sign": {"agree": 3, "disagree": 0}, "on_each_pair's_order": {"agree": 3, "disagree": 0}, "mean_difference": -2.21, "mean_absolute_difference_as_percent_of_the_mean_size": 41.7, "mean_absolute_difference_in_changes_between_members_as_percent_of_their_mean_size": 27.0}}}, {"quantity": "the mean weak-field Hall coefficient at 295 K, for equal relaxation times, in 1e-10 m³/C", "methods_and_checks": ["Plane-wave PAW DFT, on perfect crystals at zero pressure, some of which may really be disordered, or stable only at another pressure or temperature. The main method is r²SCAN. Every method takes the main one's 0 K lattice. The transport is semiclassical, and the scattering isn't calculated: all states are assumed to have equal times. The mean is a third of the Hall tensor's trace, and is negative for electrons. Our Hall coefficients missed their lab check, which was fixed beforehand for equal paths. In 15 nonmagnetic compounds at room temperature, two of them silicides and none an aluminide, the main method's differed from the measured ones by a median 59%, with one sign wrong, and 5 of 14 elements' signs were wrong too. For equal times the compounds' differed by 57%, with no sign wrong. With the phonons' own scattering they differed by 39%, with no sign wrong, in the 14 that gave a value. Most of the measurements are of films or were read off figures, and three doubtful ones were left out. Other studies of three of our worst misses, which we looked for only afterwards, differ from those used by up to tenfold and lie nearer to ours, so these figures may overstate our errors up to twofold."], "members": [{"member": "SrBi3 (Pm-3m)", "note": "Dispersion may matter to its structure, and was left out, so any weakly bound layers or chains may lie too far apart. In r²SCAN its bands' parts of the mean Hall coefficient for equal paths nearly cancel, so unequal scattering could change even its sign.", "r²SCAN": 1.03, "PBEsol": 1.22, "LAK": 1.04, "HSE06": 1.12, "r²SCAN with spin–orbit coupling": 2.84}, {"member": "Sr2Bi3 (Pnna)", "note": "Dispersion may matter to its structure, and was left out, so any weakly bound layers or chains may lie too far apart. In r²SCAN its ρλ differs 4.9-fold between directions, so a polycrystal's Hall coefficient can lie far from this mean.", "r²SCAN": -7.51, "PBEsol": -8.5, "LAK": -7.71, "HSE06": -7.43, "r²SCAN with spin–orbit coupling": -11.9}, {"member": "Sr4Bi3 (I-43d)", "note": "Dispersion may matter to its structure, and was left out, so any weakly bound layers or chains may lie too far apart. In HSE06 the program warned of a possible lower state, with a gap or unpaired spins, though true metals can get that warning too. None was searched for. In r²SCAN with spin–orbit coupling the Hall tensor's terms change sharply with energy, which our row of energies may not resolve, so at 295 K it may be 10% off or more.", "r²SCAN": 39.0, "PBEsol": 40.7, "LAK": 39.2, "HSE06": 37.7, "r²SCAN with spin–orbit coupling": 50.0}], "agreement": {"margin": 0.05, "all methods": {"on_each_member's_sign": {"agree": 3, "disagree": 0}, "on_each_pair's_order": {"agree": 3, "disagree": 0}}, "PBEsol against r²SCAN": {"on_each_member's_sign": {"agree": 3, "disagree": 0}, "on_each_pair's_order": {"agree": 3, "disagree": 0}, "mean_difference": 0.3, "mean_absolute_difference_as_percent_of_the_mean_size": 6.1, "mean_absolute_difference_in_changes_between_members_as_percent_of_their_mean_size": 5.8}, "LAK against r²SCAN": {"on_each_member's_sign": {"agree": 3, "disagree": 0}, "on_each_pair's_order": {"agree": 3, "disagree": 0}, "mean_difference": 0.00333, "mean_absolute_difference_as_percent_of_the_mean_size": 0.9, "mean_absolute_difference_in_changes_between_members_as_percent_of_their_mean_size": 0.9}, "HSE06 against r²SCAN": {"on_each_member's_sign": {"agree": 3, "disagree": 0}, "on_each_pair's_order": {"agree": 3, "disagree": 0}, "mean_difference": -0.377, "mean_absolute_difference_as_percent_of_the_mean_size": 3.1, "mean_absolute_difference_in_changes_between_members_as_percent_of_their_mean_size": 3.0}, "r²SCAN with spin–orbit coupling against r²SCAN": {"on_each_member's_sign": {"agree": 3, "disagree": 0}, "on_each_pair's_order": {"agree": 3, "disagree": 0}, "mean_difference": 2.81, "mean_absolute_difference_as_percent_of_the_mean_size": 36.2, "mean_absolute_difference_in_changes_between_members_as_percent_of_their_mean_size": 33.1}}}, {"quantity": "the transverse magnetoresistance at 295 K, in 10 T and for a path of 10 nm, in %", "methods_and_checks": ["Plane-wave PAW DFT, on perfect crystals at zero pressure, some of which may really be disordered, or stable only at another pressure or temperature. The main method is r²SCAN. Every method takes the main one's 0 K lattice. The transport is semiclassical, and the scattering isn't calculated: all states are assumed to have equal paths. It's a mean over three axes at right angles, and has no lab check."], "members": [{"member": "SrBi3 (Pm-3m)", "note": "Dispersion may matter to its structure, and was left out, so any weakly bound layers or chains may lie too far apart.", "r²SCAN": 1.6, "PBEsol": 1.6, "LAK": 1.7, "HSE06": 1.6, "r²SCAN with spin–orbit coupling": 1.6}, {"member": "Sr2Bi3 (Pnna)", "note": "Dispersion may matter to its structure, and was left out, so any weakly bound layers or chains may lie too far apart.", "r²SCAN": 3.5, "PBEsol": 3.4, "LAK": 3.6, "HSE06": 3.3, "r²SCAN with spin–orbit coupling": 2.7}, {"member": "Sr4Bi3 (I-43d)", "note": "Dispersion may matter to its structure, and was left out, so any weakly bound layers or chains may lie too far apart. In HSE06 the program warned of a possible lower state, with a gap or unpaired spins, though true metals can get that warning too. None was searched for.", "r²SCAN": 0.72, "PBEsol": 0.77, "LAK": 0.74, "HSE06": 0.63, "r²SCAN with spin–orbit coupling": 3.9}], "agreement": {"margin": 0.01, "all methods": {"on_each_member's_sign": {"agree": 3, "disagree": 0}, "on_each_pair's_order": {"agree": 1, "disagree": 2}}, "PBEsol against r²SCAN": {"on_each_member's_sign": {"agree": 3, "disagree": 0}, "on_each_pair's_order": {"agree": 3, "disagree": 0}, "mean_difference": -0.0167, "mean_absolute_difference_as_percent_of_the_mean_size": 2.6, "mean_absolute_difference_in_changes_between_members_as_percent_of_their_mean_size": 5.4}, "LAK against r²SCAN": {"on_each_member's_sign": {"agree": 3, "disagree": 0}, "on_each_pair's_order": {"agree": 3, "disagree": 0}, "mean_difference": 0.0733, "mean_absolute_difference_as_percent_of_the_mean_size": 3.8, "mean_absolute_difference_in_changes_between_members_as_percent_of_their_mean_size": 2.9}, "HSE06 against r²SCAN": {"on_each_member's_sign": {"agree": 3, "disagree": 0}, "on_each_pair's_order": {"agree": 3, "disagree": 0}, "mean_difference": -0.0967, "mean_absolute_difference_as_percent_of_the_mean_size": 5.0, "mean_absolute_difference_in_changes_between_members_as_percent_of_their_mean_size": 7.2}, "r²SCAN with spin–orbit coupling against r²SCAN": {"on_each_member's_sign": {"agree": 3, "disagree": 0}, "on_each_pair's_order": {"agree": 1, "disagree": 2}, "mean_difference": 0.793, "mean_absolute_difference_as_percent_of_the_mean_size": 68.4, "mean_absolute_difference_in_changes_between_members_as_percent_of_their_mean_size": 143.2}}}]}